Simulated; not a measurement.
{"formula": "Sr2NbN3", "space_group": "Cmc2_1", "property": "spontaneous polarisation and its reversal", "method": {"name": "r²SCAN, by the Berry phase along a path from a relaxed non-polar structure, at 0 K", "program": "The DFT code, with our own scripts for that structure, the path, the branch and the barrier", "known_error": "In our tests on 22 ferroelectric phases, the polarisation at 0 K was typically 28% from the one measured at finite temperature and usually too high, by half or more in all five with barriers under 5 meV per atom. At worst it was 6.6 times the measured one in SrBi₂Ta₂O₉ and 3.5 times in Sn₂P₂S₆, or 1.9 and 2.3 times other published values, which we took up only after seeing those misses. No measurement tests the barrier or the field."}, "notes": ["The polarisation is the change from the reference, a non-polar structure halfway to the reversed crystal, on the one branch that the Berry phase follows over 6 points of a path from there to the crystal, which are interpolated and not relaxed. It is the charge that this route carries, and one that moves other atoms, or turns whole molecules, can give another size or the opposite sign.", "The reference was relaxed with its symmetry held, and is given with its own axes, origin and order of sites.", "The shifts of the crystal's sites run from the reference to the crystal, and are measured from the mean of the N atoms.", "The reference is the top of the path. Another route could be easier.", "The ideal field comes from the path's steepest slope of the energy against the polarisation, with the whole crystal turning over at once. Real crystals switch at far lower fields, by moving the walls between domains, if they don't break down first.", "References were sought only in the crystal's primitive cell. An antipolar order that needs a larger cell wasn't tried, and could lie far lower, even below the crystal.", "The remaining notes are on the crystal's structure and ground state.", "The gap in r²SCAN is typically 20 to 30% too narrow, by our tests."], "caution": "Some of these results are doubtful; see the notes after them.", "structure": {"cell": {"a": 11.788, "b": 6.886, "c": 5.557}, "sites": [["Sr", "8b", 0.1611, 0.1704, 0], ["Nb", "4a", 0, 0.3446, 0.5278], ["N", "4a", 0, 0.3911, 0.8766], ["N", "8b", 0.1365, 0.1977, 0.4704]], "relaxed_in": "r²SCAN", "starting_structure": "a guess, made by putting other elements into a known structure and scaling its cell"}, "values": {"spontaneous_polarisation_μC_per_cm2": 57.8, "switching_barrier_upper_bound_meV_per_atom": 120, "polar_well_depth_upper_bound_meV_per_atom": 120, "ideal_switching_field_upper_bound_MV_per_cm": 30.4, "its_components_along_the_axes_μC_per_cm2": {"c": 57.8}, "quanta_between_branches_μC_per_cm2": {"c": 39.5}, "shifts_along_the_polarisation_Å": {"Sr": 0.34, "Nb": 0.49, "N1": -0.35, "N2": 0.17}, "reference_band_gap_eV": 1.91, "reference_energy_above_the_crystal_meV_per_atom": 120, "reference_structure": {"space_group": "Cmcm", "cell": {"a": 12.109, "b": 7.242, "c": 4.905}, "sites": [["Sr", "8g", 0.1619, 0.1606, 0.25], ["Nb", "4c", 0, 0.65, 0.25], ["N", "4c", 0, 0.3744, 0.25], ["N", "8g", 0.134, 0.792, 0.25]]}}, "ground_state": {"method": "r²SCAN", "program": "dft", "energy_above_hull_meV_per_atom": 0, "magnetic_order": "none"}, "notes_on_the_results": {"notes": ["The path has a gap at every point that was calculated.", "The search went on to far references, which take a large shear, or a shift of over 1.2 Å for some atom or 0.56 Å as a root mean square, but any that DFT was given couldn't be relaxed, or changed too far as it relaxed.", "Of three far references that were found, DFT was given only the nearest two.", "The remaining notes are on the crystal's structure and ground state.", "The crystal's relaxation moved far from the starting structure."]}, "run_times": {"this_property": ["r²SCAN relaxation, 4 runs (12 atoms, 48 k-points): from 9 s (2 steps) to 35 s (12 steps) on 4 vCPUs (Intel Xeon), summing to 82 s.", "r²SCAN relaxation, 2 runs (12 atoms): 9 s (224 k-points, 4 steps) and 34 s (210 k-points, 7 steps) on 16 vCPUs (Intel Xeon).", "r²SCAN single point, 3 runs (12 atoms): from 17 s (168 k-points) to 58 s (420 k-points) on 4 vCPUs (Intel Xeon), summing to 1.9 min.", "r²SCAN single point with band energies, 3 runs (12 atoms, 48 k-points): from 12 s (bands at 8 k-points) to 26 s (bands at 70 k-points) on 4 vCPUs (Intel Xeon), summing to 53 s.", "r²SCAN single point with Berry-phase polarisation, 6 runs (12 atoms, 175 k-points): 21 to 29 s each on 4 vCPUs (Intel Xeon), summing to 2.7 min.", "The learned potential PET-OMat, screening of polarisation-switching paths (12 atoms, 3 paths): 22 s on 4 vCPUs (Intel Xeon).", "Together these used 41 vCPU-minutes."]}}